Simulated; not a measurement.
{"formula": "Ba6Al4(B6O13)(B6O14)(BO3)2", "space_group": "P-1", "property": "a calculation that gave no result", "of": "a U for most anions' p and metals' d shells, and the gap", "method": {"name": "ACBN0, starting from the crystal as relaxed in r²SCAN", "program": "Octopus 16.4", "in_general": "ACBN0 gives most anions' p shells and most metals' filled or filling d shells a U, from their Hartree–Fock energy, self-consistently in PBEsol without spin–orbit coupling. Its orbitals aren't orthogonalised, which can change gaps by 1 eV. A magnet starts from its ground state's order, and its orbitals' states aren't searched. On 67 crystals, four magnetic, our tests missed measured gaps by 0.5 eV on average, and by up to 2.4. Our own scripts read the gaps from them."}, "notes": ["Its times may leave out other runs that it had begun."], "structure": {"cell": {"a": 7.025, "b": 13.926, "c": 14.756, "alpha": 86.63, "beta": 89.01, "gamma": 83.52}, "sites": [["Ba", "2i", 0.0434, 0.1458, 0.243], ["Ba", "2i", 0.0521, 0.6397, 0.242], ["Ba", "2i", 0.2097, 0.9046, 0.4536], ["Ba", "2i", 0.2162, 0.4083, 0.4529], ["Ba", "2i", 0.4271, 0.8863, 0.1751], ["Ba", "2i", 0.438, 0.3908, 0.1716], ["Al", "2i", 0.0503, 0.5923, 0.9662], ["Al", "2i", 0.0616, 0.1788, 0.9576], ["Al", "2i", 0.281, 0.6422, 0.627], ["Al", "2i", 0.288, 0.1408, 0.6279], ["B", "2i", -0.0019, 0.6094, 0.7705], ["B", "2i", 0.0096, 0.1152, 0.7738], ["B", "2i", 0.1562, 0.6714, 0.4452], ["B", "2i", 0.16, 0.1696, 0.447], ["B", "2i", 0.2302, 0.3666, 0.9333], ["B", "2i", 0.2541, 0.862, 0.9246], ["B", "2i", 0.4139, 0.4459, 0.6482], ["B", "2i", 0.4189, 0.1178, 0.0348], ["B", "2i", 0.4252, 0.6256, 0.0351], ["B", "2i", 0.4273, 0.9446, 0.6485], ["B", "2i", 0.4288, 0.7238, 0.3392], ["B", "2i", 0.429, 0.227, 0.339], ["B", "2i", 0.4746, 0.373, 0.8033], ["B", "2i", 0.4972, 0.1267, 0.1995], ["O", "2i", 0.0463, 0.3658, 0.1408], ["O", "2i", 0.0475, 0.8447, 0.143], ["O", "2i", 0.07, 0.8566, 0.947], ["O", "2i", 0.0699, 0.5941, 0.4249], ["O", "2i", 0.0786, 0.0921, 0.4226], ["O", "2i", 0.0797, 0.303, 0.9643], ["O", "2i", 0.0938, 0.9489, 0.2615], ["O", "2i", 0.1087, 0.4495, 0.2709], ["O", "2i", 0.117, 0.4607, 0.9501], ["O", "2i", 0.1441, 0.655, 0.7269], ["O", "2i", 0.1655, 0.1519, 0.7315], ["O", "2i", 0.1634, 0.1963, 0.5356], ["O", "2i", 0.1719, 0.7016, 0.5319], ["O", "2i", 0.227, 0.729, 0.3738], ["O", "2i", 0.2337, 0.2309, 0.3798], ["O", "2i", 0.2873, 0.6253, 0.9725], ["O", "2i", 0.2947, 0.1172, 0.9662], ["O", "2i", 0.2919, 0.3504, 0.8413], ["O", "2i", 0.3101, 0.8588, 0.8356], ["O", "2i", 0.3425, 0.5225, 0.593], ["O", "2i", 0.3514, 0.0209, 0.5947], ["O", "2i", 0.3724, 0.1033, 0.1245], ["O", "2i", 0.3953, 0.5989, 0.1253], ["O", "2i", 0.3912, 0.8717, 0.9898], ["O", "2i", 0.3981, 0.3504, 0.9942], ["O", "2i", 0.4062, 0.2103, 0.2412], ["O", "2i", 0.4203, 0.707, 0.2416], ["O", "2i", 0.4436, 0.8539, 0.6162], ["O", "2i", 0.4511, 0.3569, 0.6123], ["O", "2i", 0.4465, 0.4587, 0.7379], ["O", "2i", 0.4863, 0.9581, 0.7353], ["O", "2i", 0.495, 0.8162, 0.3526], ["O", "2i", 0.4997, 0.6816, 0.6516]], "relaxed_in": "r²SCAN", "starting_structure": "a measured one from the Crystallography Open Database"}, "notes_on_the_results": {"notes": ["It was stopped before it finished."]}, "run_times": {"this_calculation": ["Octopus, PBEsol ACBN0 self-consistent DFT+U ground state, unfinished (114 atoms, 2×2×2 k-mesh, 42×82×88 real-space grid): 81 min on 60 vCPUs (Intel Xeon)."]}}